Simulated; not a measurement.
{"formula": "Zr2CuP", "space_group": "Amm2", "property": "optical response and colour of a metal", "method": {"name": "r²SCAN", "program": "dft", "known_error": "In our tests on 21 metals, its reflectance near 633 nm missed the measured one by 4 percentage points in the median, but by 19 to 28 in copper, TiN and AuAl₂, and in an earlier test by 38 in VN."}, "notes": ["The spectrum is that of independent particles, without local fields or spin–orbit coupling. The free electrons' damping isn't calculated, but taken as 0.1 eV. The transitions between bands are smeared by 0.1 eV, and their lifetimes, which would smooth peaks and dips, are left out.", "A reflectance is a flat surface's at normal incidence, and the colour is that of its mirror reflection in daylight. They and ε are means over polarisations. The film is free-standing and has that mean ε, and the sunlight is AM1.5G. The sphere is far smaller than the wavelength, and a value for a range is a mean over photon energy.", "r²SCAN puts the filled d bands of Cu too high, so any transitions from them begin too low, in a true metal by some tenths of an eV.", "The lowest plasmon is taken as the first energy at which ε₁ rises through zero with an ε₂ under 2, or under 5 if that zero is sharp. The strongest peak of energy loss can lie far higher. Over 8 eV ε₁ often grazes zero, so the plasmon can be many eV wide, and another zero could have counted. Its energy hasn't been tested against measurement."], "values": {"unscreened_plasma_energy_of_free_electrons_eV": 3.9, "least_unscreened_plasma_energy_over_polarisations_eV": 3.05, "polarisation_of_plasmon_and_onset": "along a", "lowest_plasmon_eV": 17.67, "interband_onset_eV": null, "reflectance_percent": {"450 nm": 47, "550 nm": 47, "633 nm": 45, "650 nm": 45}, "permittivity_at_633_nm": {"ε1": 8.5, "ε2": 17}, "interband_ε2": {"0.5 eV": 23, "0.75 eV": 23, "1 eV": 21, "1.25 eV": 15, "1.5 eV": 16, "2 eV": 17, "3 eV": 14, "5 eV": 9.3}, "colour_CIELAB": {"L*": 74, "a*": 0, "b*": 0, "C*": 0}, "sunlight_absorbed_by_an_opaque_piece_percent": 51, "daylight_through_a_10_nm_film_percent": 26, "width_of_hyperbolic_range_eV": 0.0, "absorption_of_a_small_sphere_in_water_um2_per_um3": {"400 to 700 nm": 13, "700 to 1350 nm": 6.4}, "mean_interband_ε2_from_800_to_2500_nm": 20}, "structure": {"cell": {"a": 3.667, "b": 3.726, "c": 10.007}, "sites": [["Zr", "2a", 0, 0, 0], ["Zr", "2b", 0.5, 0, 0.2974], ["Cu", "2a", 0, 0, 0.7197], ["P", "2b", 0.5, 0, 0.5747]], "relaxed_in": "r²SCAN", "starting_structure": "a calculated one from the Alexandria database"}, "ground_state": {"method": "r²SCAN", "program": "dft", "energy_above_hull_meV_per_atom": 6, "magnetic_order": "none"}, "notes_on_the_results": {"notes": ["The free electrons' plasma energy is 3.90 eV (4.9 along a, 3.5 along b and 3.0 along c). The plasmon is given for light polarised along a, where the crystal conducts best. That polarisation's ε₁ first rises through zero at 0.98 eV, but with an ε₂ of 26 that is too damped to count as a plasmon. The lowest zero that is sharp, or has little loss, is the plasmon at 17.67 eV.", "Up to 8 eV, the mean ε₂ of the transitions between bands has a local peak of 24 at 0.4 eV. For light polarised along a, the ε₂ of the transitions between bands is already over 1 at 0.3 eV, the lowest energy that is looked at, so no onset is given. A clear window, in which it stays under 1 just above the plasmon, is looked for only where the plasmon lies under 5 eV.", "At 633 nm, depending on the polarisation, it reflects 45% along a, 47% along b and 44% along c, a contrast of 4 points by the unrounded values.", "The absorption of a small sphere of it in water has no strong, clear peak between 0.5 and 5 eV, but rises to 43 μm² per μm³ by 5 eV. The sphere's plasmon needs ε₁ near −3.5 and a small ε₂.", "From 5.32 eV to 6.03 eV, ε₁ is negative for one polarisation and positive for another, and that is the widest of several such stretches. But to count as hyperbolic it has to be larger in size than ε₂ in both, and no such range is 0.05 eV wide. Within that stretch it comes nearest at 5.84 eV, where ε is 0.59 + 8.3i along a, −0.94 + 8.5i along b and 2.0 + 8.8i along c.", "The remaining notes are on the crystal's structure and ground state.", "Another structure of this formula, one from Alexandria in space group P2_1/m, lies 6 meV per atom below the crystal."]}, "run_times": {"this_property": ["r²SCAN single point with independent-particle optics (4 atoms, 864 k-points, 56 bands, k·p interpolation between the k-points): 62 s on 4 vCPUs (AMD EPYC)."]}}